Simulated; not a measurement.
{"series": "Ta in place of Pt at the dislocations of Pt", "what_changes": "the dislocation", "about": "These values are gathered from the members' own records, and the series may have further members that aren't given here. A pair of members is compared in the methods that have both. The methods disagree on it if two put it in opposite orders, each by more than any stated margin, and it's otherwise too close to tell if one is within that margin. Signs are counted likewise. A percentage is null where the mean size is within the margin. Agreement between methods doesn't show that they're right.", "quantities": [{"quantity": "the binding energy at the best place found, in eV (positive for attraction)", "methods_and_checks": ["Plane-wave PAW DFT, on periodic arrays of dislocations 1 to 4 nm apart. PBEsol relaxed the structures, or RPBE those of Fe, Co and Ni, and the other methods are single points. This kind of calculation narrowly missed its check against measurements. r²SCAN gave 9 of 13 bindings within a factor of 1.5 (median error 18%), while H in Al, N in Fe, O in Ta and Ag in Al were 36 to 70% too weak. Differences between like cases had 13 of 16 signs right, but a median error of 53%, where 50% was allowed. That covers only the hosts Al, Fe, Ni, Cu, Ag, Ta and W."], "members": [{"member": "1/2⟨110⟩ edge dislocation", "PBEsol": 0.1, "r²SCAN": 0.07, "RPBE": 0.07}, {"member": "1/2⟨110⟩ 60° dislocation", "PBEsol": 0.12, "r²SCAN": 0.08, "RPBE": 0.08}], "agreement": {"margin": 0.03, "all methods": {"on_each_member's_sign": {"agree": 2, "disagree": 0}, "on_each_pair's_order": {"agree": 0, "disagree": 0, "too_close_to_tell": 1}}, "r²SCAN against PBEsol": {"on_each_member's_sign": {"agree": 2, "disagree": 0}, "on_each_pair's_order": {"agree": 0, "disagree": 0, "too_close_to_tell": 1}, "mean_difference": -0.035, "mean_absolute_difference_as_percent_of_the_mean_size": 31.8, "mean_absolute_difference_in_changes_between_members_as_percent_of_their_mean_size": null}, "RPBE against PBEsol": {"on_each_member's_sign": {"agree": 2, "disagree": 0}, "on_each_pair's_order": {"agree": 0, "disagree": 0, "too_close_to_tell": 1}, "mean_difference": -0.035, "mean_absolute_difference_as_percent_of_the_mean_size": 31.8, "mean_absolute_difference_in_changes_between_members_as_percent_of_their_mean_size": null}}}]}